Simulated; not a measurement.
{"step": "Ir(CH2CHCH2)3* + H* → Ir(CH2CHCH2)2* + CH3CHCH2*", "face": "Ir(211)", "about": "Part of a network of reactions for the thermal atomic layer deposition of Ir on itself. The slab was cut from the crystal at rev-vdW-DF2's lattice (a = 3.859 Å), and is 8.5 Å thick, with its lowest 50% of atoms held. It has (111) terraces three atoms wide, between (100) steps. In rev-vdW-DF2's tests of this slab with Cl, CO and an adatom, a finer k-mesh than the energies' moved an energy of adsorption by up to 0.008 eV (0.4%), a wider cell (where the site was the same) by 0.009 eV (0.5%), and more held layers by 0.02 eV (1.2%), where the percentages are of those energies' mean size.", "method": "Plane-wave PAW DFT in our DFT code. rev-vdW-DF2 made the structures and vibrations, from starts that learned potentials proposed, and r²SCAN+rVV10, optB88-vdW and RPBE are single points on those structures. optB88-vdW is close kin to rev-vdW-DF2, so their agreement shows little, and RPBE has no dispersion, so it binds large fragments too weakly. A star marks what is adsorbed. Each fragment is alone in its cell on a clean face, where a film that grows is crowded and rough. Energies are electronic, with no zero-point energy unless they say so. The slab is Ir120, with its lowest 60 atoms held, in a cell of 1.82 nm² by 25 Å, with a dipole correction. Its k-mesh is 2×2 shifted for structures and 2×2 shifted for energies, which are extrapolated from a Gaussian smearing of 0.2 eV. Each energy had a search for lower electronic states. rev-vdW-DF2's also tested for a magnet, and the other methods have spin only where it found one. Wavenumbers are with the slab held still, so by the reduced mass the stretch of a bond to one of its atoms is too low, by up to about half where that atom is much the lighter. Reactants and products are each at their lowest found, and apart, from runs that aren't among those timed here. For a metal complex that any cycle doses, a whole silane, H2, O2, O3 and N2O, that is only among the forms in which it lands from the gas. Atoms count as bonded within 1.22 times the sum of their covalent radii plus 0.1 Å, and hollows of different stacking aren't told apart.", "search": "The learned potential PET-MAD began 64 scans, and refined the lowest. Another learned potential climbed from 32 copies of the lowest tops. DFT tried 2 of the lowest paths, and a lower one may exist. Moves between sites and conformers are taken to be faster than the step. One calculator jumped between all these structures, which is the likely cause of any warning on its trajectory's energy.", "known_errors": ["Against 15 barriers of small molecules on Ru, Rh, Ir and NiAl, derived from measurements (three are those of functionals that match molecular beams, one of them RPBE), the mean absolute error was 0.41 eV (46% of the mean size) in rev-vdW-DF2, 0.50 (55%) in r²SCAN+rVV10, 0.35 (39%) in optB88-vdW and 0.16 (18%) in RPBE. On average rev-vdW-DF2 put the 7 from the gas 0.56 eV (77%) too low, the 5 splittings on the surface 0.29 eV (31%) too low and the 3 recombinations 0.28 eV (22%) too high. In rev-vdW-DF2, 29 differences between them of over 0.2 eV (0.87 on average) were 58% off, and 86% had the right sign. So rev-vdW-DF2 missed our pass mark (0.2 eV and 25%, with differences under 50% off and 85% right in sign). RPBE met it. Trends between faces are barely tested. No measured case had a halogen, a precursor or a large ligand, or was on Mo or a silicide.", "In all 26 whole reactions that were checked against tabulated enthalpies (of metal halides, carbonyls and RuO₄), all four methods put the way from the gaseous precursor to the film too far uphill, by a mean 1.6 to 1.9 eV a molecule (47% to 57% of the mean size). Their spread doesn't show this error, and how it's shared among the steps is unknown.", "A random 162 steps were searched again on PET-MAD alone, about three times as hard and from another seed. In rev-vdW-DF2 its top was over 0.1 eV lower (about 14% of a typical barrier) in 24, and that much higher in 11. Only 10 of the lower ones were converged saddles that lead to the products, and those were at most 0.5 eV lower.", "As a test of the program alone, VASP made r²SCAN+rVV10 single points on the same structures for 1099 steps of smaller fragments without spin. Its barriers differed from our DFT code's by a mean 0.004 eV (0.6% of their mean size), and by at most 0.03."], "outcome": "On the lowest proposed path DFT couldn't converge this step's saddle, so the barrier is only an estimate, which may be too high or too low. The top is no stationary point: DFT relaxed it with its reacting coordinates held where PET-MAD's path was highest, and with springs on any other bond within the adsorbate that was about to part. Its distances from the slab were held too, as a first relaxation slid away from that point or was otherwise unsound. ", "reaction_energy_eV": {"rev-vdW-DF2": -0.63, "r²SCAN+rVV10": -0.51, "optB88-vdW": -0.76, "RPBE": -1.01, "range": "0.50 eV, 69% of their mean size (0.25 eV without RPBE)", "signs": "agree"}, "in_rev-vdW-DF2": {"apart": {"Ir(CH2CHCH2)3*": "Ir to 5 Ir; C to 1 Ir (×4); C to 2 Ir; H to 1 Ir", "H*": "H to 2 Ir", "Ir(CH2CHCH2)2*": "Ir to 5 Ir; C to 1 Ir (×3)", "CH3CHCH2*": "C to 1 Ir (×2)"}, "at_the_top": {"bonds_to_the_slab_Å": {"Ir1–Ir(s)": [2.63, 2.74, 2.78, 2.97], "C7–Ir(s)": [2.12], "C10–Ir(s)": [2.2, 2.29], "H11–Ir(s)": [1.85], "C18–Ir(s)": [2.13], "C21–Ir(s)": [2.1], "H26–Ir(s)": [1.7]}, "own_bonds_Å": {"Ir1–C2": 2.29, "Ir1–C5": 2.4, "C2–C5": 1.4, "C5–C7": 1.48, "C10–H11": 1.19, "C10–C13": 1.44, "Ir1–C15": 2.19, "C13–C15": 1.41, "C18–C21": 1.49, "Ir1–C23": 2.25, "C21–C23": 1.49}, "bader_charge_e": -0.35, "bader_charges_e": {"Ir1": 0.25, "C2": -0.07, "C5": -0.07, "C7": -0.12, "C10": -0.22, "C13": -0.03, "C15": -0.08, "C18": -0.13, "C21": -0.09, "C23": -0.07}, "work_function_eV": {"clean": 5.53, "with_it": 4.6}, "d_band_centre_of_the_bonded_atoms_when_clean_eV": -2.04, "largest_move_of_a_slab_atom_Å": 0.11}}, "notes": ["Whatever has over nine atoms other than H is in a wider cell than the rest. Each energy is taken against its own cell's clean slab."], "run_times": ["a search for a fragment's poses with the learned potential PET-MAD (145 atoms): 1,991 s on 16 vCPUs (Intel Xeon).", "a search for a step's saddles with the learned potential PET-MAD (146 atoms): 8,558 s on 16 vCPUs (Intel Xeon).", "rev-vdW-DF2 search for a saddle and its ends in our DFT code, with the learned potential PET-MAD choosing the steps (146 atoms): 12,841 s on 16 vCPUs (AMD EPYC).", "rev-vdW-DF2 relaxation of a slab in our DFT code (120 atoms): 117 s on 16 vCPUs (AMD EPYC).", "rev-vdW-DF2 single point on a slab in our DFT code, with a search for lower electronic states, 3 runs (120 to 146 atoms): 74 to 692 s each on 16 vCPUs (AMD EPYC, Intel Xeon).", "r²SCAN+rVV10 single point on a slab in our DFT code, with a search for lower electronic states, 2 runs (120 to 146 atoms): 294 to 425 s each on 16 vCPUs (AMD EPYC, Intel Xeon).", "optB88-vdW single point on a slab in our DFT code, with a search for lower electronic states, 2 runs (120 to 146 atoms): 95 to 106 s each on 16 vCPUs (AMD EPYC).", "RPBE single point on a slab in our DFT code, with a search for lower electronic states, 2 runs (120 to 146 atoms): 81 to 194 s each on 16 vCPUs (AMD EPYC, Intel Xeon).", "searches for saddles and their ends with a learned potential, and not DFT (146 atoms): 52 s on one shared H100.", "rev-vdW-DF2 relaxation of a held top in our DFT code, with the learned potential PET-MAD choosing the steps (146 atoms): 198 s on 16 vCPUs (AMD EPYC).", "rev-vdW-DF2 force constants of an adsorbate by finite differences in our DFT code, 5 runs (146 atoms): 1,206 to 4,225 s each on 16 vCPUs (AMD EPYC, Intel Xeon)."]}